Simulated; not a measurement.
{"formula": "Ta2Fe3Sn", "space_group": "P6_3/mmc", "property": "relaxed structure and formation energy", "method": {"name": "r²SCAN", "program": "dft", "known_error": "On magnetic metals in our tests, it missed measured formation enthalpies by 0.08 eV per atom and volumes by 2% on average. Its competing phases and elements may have used any of our builds. Put on one zero, their energies agreed within 0.13 meV per atom in nine of ten, but about one magnetic run in fifty ended in another state."}, "notes": ["A learned potential took the relaxation's first steps, and DFT finished it. No distortion of lower symmetry was looked for, except any that an order of spins or orbitals brings, so the crystal may be unstable against one.", "The values with spin–orbit coupling rest on a further run, with no atom moved and the spins started along c. All the others leave it out.", "The hull is built from a list of measured and predicted phases of these elements, in the same method. Most of those were relaxed by a learned potential and then loosely by DFT, which in a few left the potential's cell as it was.", "In our tests the cohesive energies of 22 transition metals missed by 0.4 eV per atom on average, and a compound carries its elements' errors in proportion.", "The states at the Fermi level are averaged over about 0.1 eV.", "The formation energy is relative to bcc Ta, ferromagnetic bcc Fe and grey Sn.", "Our list of phases has no other structure of this formula, so none was compared.", "r²SCAN puts the magnetic metals Cr, Fe and Co too low in energy beside many of their compounds, so one that has been made can seem unstable, most of all where that element is among its competing phases. In our tests, the formation energies of CoSb, Co₂P, Zr₂Co, HfCo₂, FeGe, FeSi and Cr₃Si lay about 0.1 to 0.2 eV per atom above measured ones, but those of Pt's alloys with Cr or Fe (CrPt₃, FePt, FePt₃ and Fe₃Pt) lay about as far below. r²SCAN puts grey tin, the reference for Sn, about 0.1 eV per atom too far below white tin, the metal (against the real difference in Mehl et al., arXiv:2010.07168). So a metal's formation energy can be about 0.1 eV too high for each Sn atom, as our fit to measured intermetallics also finds, with a wide scatter. That changes its energy above the hull only where elemental Sn is a competing phase.", "r²SCAN can give a metal moments that are too large, or that the real one lacks, and can choose the wrong order."], "values": {"formation_energy_eV_per_atom": -0.025, "energy_above_hull_meV_per_atom": 49, "cohesive_energy_eV_per_atom": 5.55, "band_gap_eV": 0.0, "states_at_fermi_level_per_eV_per_atom": 0.71, "unenhanced_sommerfeld_coefficient_mJ_per_K2_per_mol_of_atoms": 1.67, "density_g_per_cm3": 12.01, "volume_Å3_per_atom": 14.94, "magnetic_order": "antiferromagnetic", "kind_of_order_is_decided_in_this_method": true, "net_moment_μB_per_formula_unit": 0.0, "formation_energy_with_spin_orbit_eV_per_atom": -0.029, "band_gap_with_spin_orbit_eV": 0.0, "states_at_fermi_level_with_spin_orbit_per_eV_per_atom": 0.69, "dimensions_of_bonding": 3, "is_polar": false, "nearest_neighbours_Å": {"Fe–Fe": 2.34, "Fe–Sn": 2.59, "Ta–Fe": 2.92}, "neighbours": {"Ta": "9 Fe (6 at 2.92 and 3 at 2.99 Å), 3 Sn at 2.92 Å and 4 Ta (1 at 3.07 and 3 at 3.08 Å)", "Fe": "4 Fe (2 at 2.34 and 2 at 2.62 Å), 2 Sn at 2.59 Å and 6 Ta (4 at 2.92 and 2 at 2.99 Å) [icosahedron]", "Sn": "6 Fe at 2.59 Å and 6 Ta at 2.92 Å [icosahedron]"}, "lowest_mixture_of_other_formulas": [{"formula": "Ta6Fe7", "space_group": "R-3m", "share_of_atoms": 0.433, "formation_energy_eV_per_atom": -0.094, "structure_is_from": "the Materials Project"}, {"formula": "TaFe2", "space_group": "P6_3/mmc", "share_of_atoms": 0.4, "formation_energy_eV_per_atom": -0.083, "structure_is_from": "the Materials Project"}, {"formula": "Sn", "share_of_atoms": 0.167}], "energy_above_that_mixture_meV_per_atom": 49}, "structure": {"cell": {"a": 4.963, "c": 8.401}, "sites": [["Ta", "4f", "1/3", "2/3", 0.0675], ["Fe", "6h", 0.8237, 0.6474, 0.25], ["Sn", "2a", 0, 0, 0]], "relaxed_in": "r²SCAN", "before_relaxation": {"source": "a guess, made by putting other elements into a structure that a learned potential had relaxed, and scaling its cell", "space_group": "P6_3/mmc", "cell": {"a": 5.032, "c": 8.189}, "sites": [["Ta", "4f", "1/3", "2/3", 0.0656], ["Fe", "6h", 0.8269, 0.6538, 0.25], ["Sn", "2a", 0, 0, 0]]}}, "run_times": {"relaxation_and_ground_state": ["The learned potential PET-OMat, first guess at the structure, which DFT may not use (12 atoms): 9 s on 4 vCPUs (Intel Xeon).", "r²SCAN single point, 7 runs (12 atoms): from 11 s (75 k-points, spin-polarised) to 88 s (320 k-points, spin-polarised, light settings) on 4 vCPUs, summing to 2.9 min.", "r²SCAN single point, 16 runs (spin-polarised): from 13 s (12 atoms, 320 k-points, light settings) to 43 s (24 atoms, 160 k-points, light settings) on 16 vCPUs (AMD EPYC), summing to 5.5 min.", "r²SCAN relaxation, 3 runs (12 atoms, 320 k-points, spin-polarised): from 15 s (7 steps) to 27 s (6 steps) on 16 vCPUs (AMD EPYC), summing to 60 s.", "r²SCAN single point with band energies (12 atoms, 600 k-points, bands at 125 k-points, spin-polarised): 25 s on 16 vCPUs (AMD EPYC).", "r²SCAN single point with density of states (12 atoms, 144 k-points, 1,152-point k-mesh for the density of states, spin-polarised): 13 s on 16 vCPUs (AMD EPYC).", "r²SCAN+SOC single point with density of states (12 atoms, 144 k-points, 1,152-point k-mesh for the density of states): 47 s on 16 vCPUs (AMD EPYC).", "Together these used 2.3 vCPU-hours."]}}